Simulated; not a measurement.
{"formula": "Ga3AlAs4", "space_group": "P-43m", "property": "a dopant's or impurity's charge states, levels and formation energy", "of": {"defect": "Na on Al's site"}, "series": ["Guests on Al's site in Ga3AlAs4 (P-43m)", "Na on Al's site in different crystals"], "results": {"r²SCAN": {"method": {"name": "r²SCAN supercell at one k-point, searched from several starting structures in PBEsol, corrected for its size, and set against HSE06's band edges, with the energies of the states that are stable or nearly so from a larger supercell of 96 atoms at four k-points", "program": "VASP 6.6.1 for the supercells and the alignment of the band edges, and our DFT code for the host's permittivities, gap in HSE06 and competing phases, with our own scripts for the search, the relaxations and the size correction", "known_error": "As it's run here, against 16 measured levels of s and p elements on a site (12 in Si or Ge), this method was 0.09 eV off on average, or 7% of the gap (34% at worst), where guessing mid-gap is 31% off. That passed our mark. It gave no value for 2 more. The tests of the method as it's run here weren't blind: the calculation, and our rules for which values count, were refined after results on those cases had been seen, though nothing was fitted to them. Localised holes have come out as much as 0.8 eV too deep, which for Zn in Ga₂O₃ was 108% of the measured depth. Formation energies were checked only for 8 interstitial 3d metals in Si, and were 0.43 eV (16%) from measured ones on average, and mostly too low.", "formation_energies": "They are VASP's, all raised by 0.02 eV, which is our DFT code's difference from it on single points at a charge of −2, each with its own elements. That is because VASP's PAW files here are lighter."}, "values": {"host_band_gap_in_HSE06_eV": 1.67, "stable_charges": [0, -1, -2], "transition_levels": [{"charges": "0/-1", "above_valence_band_eV": null, "below_conduction_band_eV": null}, {"charges": "-1/-2", "rests_on": "the carrier's orbital in the distorted cell without it, which avoids self-interaction", "above_valence_band_eV": 0.83, "below_conduction_band_eV": 0.84, "kind": "hole localised at the defect"}], "formation_energy_with_fermi_level_at_valence_band_top_eV": {"+1": 2.87, "0": 2.77, "-1": 3.0, "-2": 3.84}, "formation_energy_with_fermi_level_in_mid_gap_eV": 2.16, "growth_for_these_energies": {"favours_the_defect": "most", "chemical_potentials_from_elements_at_0_K_eV": {"Na": -0.85, "Al": -1.07}, "in_equilibrium_with": ["solid NaAs from the Materials Project", "solid AlAs from the Materials Project"]}, "unpaired_electrons": {"0": 2, "-1": 1, "-2": 0}}, "bader_charges": {"method": "Bader's partition of r²SCAN's density in our DFT code, on VASP's structures and spins, in units of e. They are usually much smaller than formal charges.", "by_the_cell's_charge": {"0": {"guest": 0.79, "atom_that_it_replaces": 2.1, "nearest_neighbours": [{"element": "As", "count": 4, "mean_charge": -0.78, "in_the_perfect_crystal": -1.1}]}, "−2": {"guest": 0.78, "atom_that_it_replaces": 2.1, "nearest_neighbours": [{"element": "As", "count": 4, "mean_charge": -0.92, "in_the_perfect_crystal": -1.1}]}}}, "second_code": {"method": "Our DFT code repeated the stable states in r²SCAN as single points on VASP's structures and spins, with its own PAW files and its own energies of the elements. It then searched each for a lower electronic state, with the spin free and the atoms held. The structures, the band edges, any change in a larger supercell and any hydrogen-like estimate are taken from the first calculation, so those aren't checked. For a localised carrier only the closed shell at its structure was repeated, since its energy is taken from that.", "levels_above_valence_band": {"(−1/−2)": {"VASP_eV": 0.83, "dft_eV": 0.82, "difference_as_percent_of_the_gap": -0.8}}, "formation_energy_from_the_elements_in_mid_gap": {"VASP_eV": 2.36, "dft_eV": 2.38, "difference_as_percent": 0.8}, "search_by_charge": {"0": "It found no state more than 0.05 eV lower.", "−2": "It found no state more than 0.05 eV lower."}}}, "HSE06": {"method": {"name": "HSE06 supercell at one k-point, with the atoms relaxed from where r²SCAN left them after a search in PBEsol, and corrected for its size, with r²SCAN's changes of energy in a larger supercell of 96 atoms at four k-points", "program": "Our DFT code, after the semilocal runs in VASP 6.6.1, with our own scripts for the search, the relaxations and the size correction", "known_error": "As it's run here, against 18 measured levels of s and p elements on a site (13 in Si or Ge), this method was 0.08 eV off on average, or 9% of the gap (36% at worst), and mostly too high, where guessing mid-gap is 32% off. That passed our mark. The tests of the method as it's run here weren't blind: the calculation, and our rules for which values count, were refined after results on those cases had been seen, though nothing was fitted to them. It usually binds a localised hole less deeply than the study in r²SCAN does."}, "values": {"host_band_gap_eV": 1.67, "stable_charges": [0, -1, -2], "transition_levels": [{"charges": "0/-1", "above_valence_band_eV": 0.3, "below_conduction_band_eV": 1.37}, {"charges": "-1/-2", "above_valence_band_eV": 0.75, "below_conduction_band_eV": 0.93}], "capture_of_a_carrier": {"charge_before": -1, "captures": "electron", "zero_phonon_line_eV": 0.93, "relaxation_energy_eV": 0.33, "mean_phonon_energy_meV": 19, "huang_rhys_factor": 17.5, "emission_peak_if_radiative_eV": 0.6, "emission_width_at_300_K_eV": 0.31}}}, "DD-RSH-CAM": {"method": {"name": "DD-RSH-CAM supercell at one k-point, with the atoms relaxed from where r²SCAN left them after a search in PBEsol, and corrected for its size, with r²SCAN's changes of energy in a larger supercell of 96 atoms at four k-points", "program": "Our DFT code, after the semilocal runs in VASP 6.6.1, with our own scripts for the search, the relaxations and the size correction", "known_error": "As it's run here, against 16 measured levels of s and p elements on a site (13 in Si or Ge), this method was 0.10 eV off on average, or 10% of the gap (42% at worst), and mostly too high, where guessing mid-gap is 31% off. That passed our mark. It gave no value for 2 more. The tests of the method as it's run here weren't blind: the calculation, and our rules for which values count, were refined after results on those cases had been seen, though nothing was fitted to them. Localised holes have come out over 1 eV too deep, which for Li in MgO is over 150% of the measured depth."}, "values": {"host_band_gap_eV": 1.89, "stable_charges": [0, -1, -2], "transition_levels": [{"charges": "0/-1", "above_valence_band_eV": 0.36, "below_conduction_band_eV": 1.54}, {"charges": "-1/-2", "above_valence_band_eV": 0.8, "below_conduction_band_eV": 1.09}], "capture_of_a_carrier": {"charge_before": -1, "captures": "electron", "zero_phonon_line_eV": 1.09, "relaxation_energy_eV": 0.24, "mean_phonon_energy_meV": 19, "huang_rhys_factor": 12.7, "classical_barrier_to_nonradiative_capture_eV": 0.78, "emission_peak_if_radiative_eV": 0.86}}}}, "formation_energy_from_the_elements_in_mid_gap": {"about": "The guest comes from its element at 0 K, and any atom that it replaces returns to its own, so no compound limits their chemical potentials. The Fermi level is in the middle of HSE06's gap, and each method has its own lowest charge there. The elements have r²SCAN's structures and magnetic orders in each method, but for weak moments and moves worth under 0.05 eV, and any change that r²SCAN found in a larger supercell is added in each. Unless it's noted otherwise, the r²SCAN and rev-vdW-DF2 values are VASP's, shifted by our DFT code's difference from it on single points in r²SCAN. The HSE06 value comes from the same code and supercells as its levels, with no dispersion forces. The rev-vdW-DF2 value comes from single points in VASP on r²SCAN's structures and spins, at each charge within 0.5 eV of the lowest in r²SCAN. HSE06's and rev-vdW-DF2's formation energies haven't been checked against measurements.", "r²SCAN": {"program": "VASP, shifted towards our DFT code", "charge": -2, "energy_eV": 2.38}, "HSE06": {"program": "our DFT code", "charge": -2, "energy_eV": 2.68, "by_charge_with_fermi_level_at_valence_band_top_eV": {"0": 3.3, "−1": 3.61, "−2": 4.35}}, "rev-vdW-DF2": {"program": "VASP, shifted towards our DFT code", "charge": -2, "energy_eV": 2.43}, "agreement": {"on_the_sign": "they agree", "spread_eV": 0.3, "spread_as_percent_of_the_mean_size": 12}}, "explaining_quantities": {"about": "These are for the first supercell, and the charges that came out stable, except those whose energy is only an estimate. Each functional relaxes from the last one's structure, and stops once it's predicted to gain under 8 meV more (16 in r²SCAN, after its first step), so distances may be a few hundredths of an Å off its own minimum, or still the last one's. One k-point can split bonds that should be equal, by as much as 6% for a soft centre in a narrow gap, and so a splitting of that size doesn't show a real distortion. A guest's move off its site may be false too. Orbitals are Kohn–Sham ones at the supercell's one k-point, which misses the band edges, and count from that functional's own valence-band top with no correction for the cell's charge, so they aren't transition levels. The nearest atoms needn't all be bonded.", "host_band_edges_on_r²SCAN's_structure_with_the_mean_potentials_aligned": {"r²SCAN": {"valence_band_top_eV": 0.0, "conduction_band_bottom_eV": 1.28}, "HSE06": {"valence_band_top_eV": -0.18, "conduction_band_bottom_eV": 1.49}}, "host_static_permittivity_in_r²SCAN_principal_values": [12.6, 12.6, 12.6], "r²SCAN": {"moments_and_shares": "within VASP's atomic spheres", "nearest_atoms_of_the_replaced_atom_Å": {"As": [2.45, 2.45, 2.45, 2.45]}, "by_charge": {"0": {"nearest_atoms_Å": {"As": [2.71, 2.71, 2.72, 2.72]}, "guest_off_its_site_Å": 0.46, "largest_move_of_a_host_atom_Å": 0.49, "the_cell's_moment_μB": 2, "moment_on_the_guest_μB": 0.02, "highest_filled_orbital": {"percent_on_the_guest": 1}, "lowest_empty_orbital": {"eV": 0.24, "percent_on_the_guest": 3}}, "-1": {"nearest_atoms_Å": {"As": [2.65, 2.65, 2.65, 2.66]}, "guest_off_its_site_Å": 0.38, "largest_move_of_a_host_atom_Å": 0.58, "percent_of_the_trapped_carrier_on_the_guest": 3}, "-2": {"nearest_atoms_Å": {"As": [2.6, 2.6, 2.61, 2.61]}, "guest_off_its_site_Å": 0.02, "largest_move_of_a_host_atom_Å": 0.17, "the_cell's_moment_μB": 0, "highest_filled_orbital": {"eV": 0.01, "percent_on_the_guest": 2}, "lowest_empty_orbital": {"eV": 2.03, "percent_on_the_guest": 0}}}}, "HSE06": {"moments_and_shares": "Hirshfeld's and Voronoi's, in our DFT code", "nearest_atoms_of_the_replaced_atom_Å": {"As": [2.45, 2.45, 2.45, 2.45]}, "by_charge": {"0": {"nearest_atoms_Å": {"As": [2.71, 2.71, 2.72, 2.72]}, "guest_off_its_site_Å": 0.46, "largest_move_of_a_host_atom_Å": 0.5, "the_cell's_moment_μB": 2, "moment_on_the_guest_μB": 0.09, "highest_filled_orbital": {"eV": -0.34, "percent_on_the_guest": 4}, "lowest_empty_orbital": {"eV": 0.62, "percent_on_the_guest": 8}}, "-1": {"nearest_atoms_Å": {"As": [2.65, 2.65, 2.66, 2.68]}, "guest_off_its_site_Å": 0.39, "largest_move_of_a_host_atom_Å": 0.62, "the_cell's_moment_μB": 1, "moment_on_the_guest_μB": 0.05, "highest_filled_orbital": {"eV": -0.18, "percent_on_the_guest": 5}, "lowest_empty_orbital": {"eV": 0.69, "percent_on_the_guest": 8}}, "-2": {"nearest_atoms_Å": {"As": [2.6, 2.61, 2.61, 2.61]}, "guest_off_its_site_Å": 0.02, "largest_move_of_a_host_atom_Å": 0.17, "the_cell's_moment_μB": 0, "highest_filled_orbital": {"eV": -0.07, "percent_on_the_guest": 6}, "lowest_empty_orbital": {"eV": 2.37, "percent_on_the_guest": 1}}}}, "DD-RSH-CAM": {"moments_and_shares": "Hirshfeld's and Voronoi's, in our DFT code", "nearest_atoms_of_the_replaced_atom_Å": {"As": [2.45, 2.45, 2.45, 2.45]}, "by_charge": {"0": {"nearest_atoms_Å": {"As": [2.7, 2.71, 2.71, 2.71]}, "guest_off_its_site_Å": 0.46, "largest_move_of_a_host_atom_Å": 0.5, "the_cell's_moment_μB": 2, "moment_on_the_guest_μB": 0.09, "highest_filled_orbital": {"eV": -0.32, "percent_on_the_guest": 4}, "lowest_empty_orbital": {"eV": 0.66, "percent_on_the_guest": 8}}, "-1": {"nearest_atoms_Å": {"As": [2.64, 2.65, 2.66, 2.66]}, "guest_off_its_site_Å": 0.43, "largest_move_of_a_host_atom_Å": 0.65, "the_cell's_moment_μB": 1, "moment_on_the_guest_μB": 0.05, "highest_filled_orbital": {"eV": -0.14, "percent_on_the_guest": 5}, "lowest_empty_orbital": {"eV": 0.76, "percent_on_the_guest": 8}}, "-2": {"nearest_atoms_Å": {"As": [2.59, 2.6, 2.6, 2.6]}, "guest_off_its_site_Å": 0.02, "largest_move_of_a_host_atom_Å": 0.17, "the_cell's_moment_μB": 0, "highest_filled_orbital": {"eV": -0.05, "percent_on_the_guest": 6}, "lowest_empty_orbital": {"eV": 2.42, "percent_on_the_guest": 1}}}}}, "structure": {"host": {"relaxed_in": "r²SCAN", "relaxed_by": "our DFT code", "cell": {"a": 5.671}, "sites": [["Ga", "3c", 0, 0.5, 0.5], ["Al", "1a", 0, 0, 0], ["As", "4e", 0.2498, 0.2498, 0.2498]], "starting_structure": "an ordered model of a disordered alloy, made by putting other elements into a structure from the Materials Project or the Crystallography Open Database and relaxing it with the learned potential PET-OMat"}, "defect_in_r²SCAN": {"supercell_vectors_Å": [[-5.671, -5.671, 5.671], [-5.671, 5.671, 5.671], [-5.671, 0.0, -11.342]], "the_16_nearest_atoms_from_the_guest_by_charge_Å": {"0": [["As", 1.72, 1.21, 1.71], ["As", -1.71, 1.21, -1.72], ["As", -1.4, -1.87, 1.39], ["As", 1.4, -1.86, -1.41], ["Ga", -0.04, 2.41, 2.89], ["Ga", 0.05, 2.41, -2.91], ["Ga", -2.91, 2.41, 0.02], ["Ga", 2.91, 2.41, -0.05], ["Ga", -2.83, -0.55, 2.8], ["Ga", 2.83, -0.54, -2.82], ["Ga", 2.9, -0.54, 2.9], ["Ga", -2.9, -0.54, -2.91], ["As", -1.4, 3.78, 1.39], ["As", 1.4, 3.78, -1.4], ["Ga", -0.05, -3.3, 2.8], ["Ga", 2.8, -3.29, -0.06]], "-1": [["As", 1.68, 1.64, 1.23], ["As", -1.51, -1.57, 1.52], ["As", -1.22, 1.64, -1.68], ["As", 1.66, -1.26, -1.65], ["Ga", -2.69, 0.22, 2.67], ["Ga", -2.69, -2.74, -0.26], ["Ga", 0.28, -2.74, 2.69], ["Ga", 0.3, 3.05, 2.6], ["Ga", -2.6, 3.04, -0.3], ["Ga", 3.08, 0.26, 2.6], ["Ga", -2.6, 0.26, -3.09], ["Ga", 0.31, -2.64, -3.08], ["Ga", 3.08, -2.64, -0.31], ["Ga", 0.18, 3.03, -3.06], ["Ga", 3.06, 3.03, -0.17], ["Ga", 3.06, 0.12, -3.04]], "-2": [["As", 1.52, 1.5, 1.49], ["As", -1.48, -1.55, 1.47], ["As", 1.48, -1.54, -1.5], ["As", -1.49, 1.49, -1.54], ["Ga", -2.84, -0.1, 2.81], ["Ga", 0.05, 2.84, 2.83], ["Ga", -2.84, 2.83, -0.08], ["Ga", 2.85, 0.03, 2.83], ["Ga", 2.84, -0.1, -2.84], ["Ga", 2.85, 2.84, 0.03], ["Ga", -0.04, 2.84, -2.87], ["Ga", -2.84, 0.03, -2.88], ["Ga", -0.06, -2.9, 2.85], ["Ga", -2.85, -2.9, 0.04], ["Ga", 2.85, -2.9, -0.09], ["Ga", 0.07, -2.9, -2.89]]}}}, "notes": {"on all the methods": ["Charges from +4 to −2 were calculated, in a supercell of 48 atoms whose images lie 9.8 Å apart. There, at one mean-value k-point, away from Γ, VASP relaxed 67 defect structures with PBEsol, and then, with r²SCAN, the best at each charge that the defect held. A relaxation stops, often at its first step in the second functional, once it is predicted to gain under 4 meV more in the first or 8 meV in the second (16 after its first step), and that gain is counted. One that runs out of steps may have up to 50 meV left. The size correction (after Kumagai and Oba) uses a static permittivity of 12.6. Of the structures in PBEsol, 40 began from random distortions, at charges of +1, 0, −1 and −2. Where PBEsol left other forms near the best there, the lowest few were relaxed in r²SCAN too. Last, four in PBEsol began from the best structure of a nearby charge. That stage found no clearly lower state that is counted.", "Only the nearest neighbours are listed, so longer bonds may be left out.", "Every value leaves out spin–orbit coupling, which in r²SCAN narrows the host's gap by 0.10 eV (8%).", "The host was relaxed with its symmetry kept. On a coarser k-mesh that both codes took, VASP's gap with the supercell's PAW files differs from our DFT code's in HSE06 by −0.017 eV (−1.0%), and in DD-RSH-CAM by −0.084 eV (−4.5%). The conduction-band bottom is set by our DFT code's gap, so depths below it from VASP's cells would change by as much against VASP's own.", "DD-RSH-CAM's share of exact exchange comes from the electronic permittivity in r²SCAN, and wasn't made self-consistent. Fitted to the screening in the random-phase approximation on r²SCAN's bands, its inverse range is 1.20 Å⁻¹.", "The search can still miss a lower structure. In 91 settled defects of a random sample, twelve further random starting structures at each charge that they held lowered the least energy at some Fermi level by over 0.1 eV in 11, in r²SCAN's first supercell. The median of those falls was 0.4 eV (17% of the gap), and the largest 1.9 eV. Counting unstable charges too, 27 of 424 states fell by over 0.1 eV. This record's values include no such further random structures.", "To scale any error here, 0.1 eV is 6% of this crystal's gap in HSE06. The tests and other runs of ours that the methods' notes cite mostly used earlier builds of the programs."], "on r²SCAN": ["Aligned by the mean electrostatic potential, HSE06's valence-band top lies 0.18 eV below r²SCAN's, and its conduction-band bottom 0.21 eV above r²SCAN's, whose gap is 1.28 eV with the supercell's settings. Unless it is said below, a deep level stays put while those edges move, so its depth changes by that edge's shift.", "With r²SCAN, VASP also relaxed the states that are stable or nearly so in a larger supercell, of 96 atoms whose images lie 13.9 Å apart, and corrected them likewise. That changed their energies by −0.07 eV at 0, −0.03 eV at −1, −0.08 eV at −1 with the hole trapped and +0.05 eV at −2. In that cell they and the perfect crystal were last relaxed with four k-points in place of one, which by itself changed their energies by up to 0.05 eV, except that a state with a trapped or a widely spread carrier kept one, and takes that change from a state without it. One more state was run in that cell, but at a charge of +1, a carrier that was held in the first cell didn't stay localised there by our test, which can be too strict, so its energy is less sure. The results include those changes, while the structures and the relaxation that follows a capture are the first cell's. Any other charge takes the change of the nearest one that was repeated without a trapped carrier. Counting from the valence-band top, the first cell alone gave (0/−1) unsettled at 0.23 eV; (−1/−2) at 0.71 eV. A still larger cell might move (−1/−2) by up to as much again, either way.", "Where one more hole or electron leaves the structure and the other spins much as they were, the number of such carriers that are taken to move with their band edge grows by at most one, and beyond the stable charges it doesn't fall. ", "The level (0/−1) isn't settled, since if the localised hole comes out too deep, it comes out too near the valence band. The crossing (0/−2) doesn't depend on that, and lies 0.53 eV above the valence-band top. At the level (−1/−2) the hole is localised on a single As (one with 3 Ga and 1 Na neighbours). Its energy is taken from the orbital that it empties, in the distorted cell with that orbital filled, since r²SCAN would spread it out, and moves with the valence-band top from r²SCAN to HSE06. No positive state was found to be stable in the gap (though the crossing (+1/0) lies only 0.10 eV inside the valence band).", "At a charge of −2, it has 4 As at 2.61 Å, where Al had 4 As at 2.45 Å. At a charge of 0, with two unpaired electrons and 57% of the atoms' spin on two As, it has 4 As at 2.72 Å, where Al had 4 As at 2.45 Å, and lies 0.5 Å off the site. At a charge of −1 the defect has the localised hole. 52% of its orbital is on one As. The As's 3 bonds to Ga, of 2.39 Å, lengthen by 0.04 Å, and its bond to Na, of 2.60 Å, lengthens by 0.05 Å. The As moves 0.32 Å relative to those neighbours.", "These energies put the crystal 3 meV per atom above its competing phases of other formulas, which is within the functional's error, so it is taken as level with them, which narrows the chemical potentials' range or fixes them.", "The following capture's numbers are only for information, and aren't settled, since the carrier is loosely trapped, and in an earlier test in GaN such a one's emission came out 0.8 eV too low, or 23% of its gap. At a charge of −1 the defect can capture an electron from the conduction-band bottom, which frees 0.84 eV. The atoms then move, by 4.9 amu^½ Å in mass-weighted distance, and give 0.28 eV to phonons, so the emission peaks at 0.55 eV. Of that relaxation, 0.04 eV is the correction for the cell's size, mostly for the ions' polarisation beyond it. The motion and its forces are only those within the cell. By the forces that set off that motion, the phonons' mean energy is 18 meV, and so the Huang–Rhys factor is 16. That makes the band 0.17 eV wide at half its height in the cold, and 0.29 eV at 300 K. The two states' parabolas cross 0.27 eV up, which is the classical barrier to capture without light. Any error in HSE06's gap passes into these energies.", "These numbers aren't settled, and are only for information. Counted from the valence-band top, the runs put the level (0/−1) at 0.23 eV.", "With the Fermi level at the valence-band top, the formation energy is 5.89 eV at a charge of +4. By these runs that charge is never stable, and in a larger cell the defect may not keep it.", "At a charge of +2, where it isn't stable, the last carriers may be the band's own, which only so small a cell holds near the defect. In GaN, two holes that spread as far over their neighbours as this one still came out about 0.2 eV too deep, or 6% of its gap, in the larger supercell.", "The chemical potentials rest on energies at 0 K in r²SCAN, by our DFT code, of the elements, the host and any competing phases, each relaxed within its symmetry and searched for lower magnetic states in small cells. Those phases were picked from lists of known and predicted crystals by earlier calculations and learned potentials' estimates, so one may have been missed. Unmeasured cells that seem to be only the host with a little of the guest weren't counted.", "The formation energy depends only on the difference between the two chemical potentials, and other pairs may give the same."], "on HSE06": ["Our DFT code then relaxed the perfect cell and eight of the defect's structures in HSE06, on the same lattice. The perfect cell's atoms hardly moved. The valence-band top and the gap of 1.67 eV are HSE06's by our DFT code for the crystal's own cell, whose atoms were relaxed likewise, but on a k-mesh and with its symmetry kept. That hardly changed the gap.", "At each structure's end our DFT code searched for a lower electronic state, with the net spin free. The atoms were held in that search, so it can miss a state that is lower only once they have moved. For the states that count it found none more than 0.03 eV lower.", "With r²SCAN, VASP also relaxed the states that are stable or nearly so in a larger supercell, of 96 atoms whose images lie 13.9 Å apart, and corrected them likewise. That changed their energies by −0.07 eV at 0, −0.08 eV at −1 and +0.05 eV at −2. In that cell they and the perfect crystal were last relaxed with four k-points in place of one, which by itself changed their energies by up to 0.05 eV, except that a state with a trapped or a widely spread carrier kept one, and takes that change from a state without it. One more state was run in that cell, but at a charge of +1, a carrier that was held in the first cell didn't stay localised there by our test, which can be too strict, so its energy is less sure. HSE06 wasn't run in that cell, and its energies at those charges are given the same changes. A still larger cell might move a level by up to as much again, either way. Any other charge takes the change of the nearest one that was repeated without a trapped carrier. Where its own hole is spread and not trapped, that state takes the change of the one without it.", "As the Fermi level rises through the gap, the defect's charge goes from 0 to −1, then −2. (0/−1) lies 0.30 eV above the valence-band top and 1.37 eV below the conduction-band bottom. (−1/−2) lies 0.75 eV above the valence-band top and 0.93 eV below the conduction-band bottom. No positive state was found to be stable in the gap (though the crossing (+1/0) lies only 0.14 eV inside the valence band).", "Counting from the valence-band top, the study from r²SCAN's energies, in the same gap, has (0/−1) unsettled at 0.23 eV; (−1/−2) at 0.83 eV. That study's energy at a charge of −1 isn't plain r²SCAN's, whose self-interaction tends to spread a carrier. The trapped hole's energy is taken from its orbital, as calculated in the same structure without that carrier.", "At a charge of −2, it has 4 As at 2.61 Å, where Al had 4 As at 2.45 Å. At a charge of −1, with one unpaired electron and 57% of the atoms' spin on one As, it has 4 As at 2.65 to 2.68 Å, where Al had 4 As at 2.45 Å, and lies 0.4 Å off the site. At a charge of 0, with two unpaired electrons and 56% of the atoms' spin on two As, it has 4 As at 2.72 Å, where Al had 4 As at 2.45 Å, and lies 0.5 Å off the site.", "The defect's own relaxation in HSE06 gained 0.01 eV at +4, 0.03 eV at +2, 0.02 eV at +1, 0.01 eV at 0, 0.01 eV at −1 and 0.00 eV at −2. With self-interaction taken out, the study in r²SCAN traps a hole 0.83 eV from the valence-band top, at a charge of −1. Methods can differ by half an eV or more on such a carrier, even on one structure.", "At a charge of −1 the defect can capture an electron from the conduction-band bottom, which frees 0.93 eV. The atoms then move, by 5.4 amu^½ Å in mass-weighted distance, and give 0.33 eV to phonons, so the emission peaks at 0.60 eV. Of that relaxation, 0.05 eV is the correction for the cell's size, mostly for the ions' polarisation beyond it. The motion and its forces are only those within the cell. By the forces that set off that motion, the phonons' mean energy is 19 meV, and so the Huang–Rhys factor is 18. That makes the band 0.18 eV wide at half its height in the cold, and 0.31 eV at 300 K. The two states' parabolas cross 0.28 eV up, which is the classical barrier to capture without light. Any error in HSE06's gap passes into these energies. Stiff modes rule the phonons' mean energy, so the Huang–Rhys factor is a lower bound. This hybrid's light, as it's calculated here, wasn't checked against measurement. This capture's relaxation rests on one k-point in the first supercell, and has no usable check on more. ", "The search can miss holes that are trapped on separate anions, and the hybrid was given a further start for them only where its notes say so, on one choice of atoms. So a state with several holes may lie lower than any here, by some tenths of an eV or more, which would move or add levels on the valence band's side."], "on DD-RSH-CAM": ["Our DFT code then relaxed the perfect cell and eight of the defect's structures in DD-RSH-CAM, on the same lattice. The perfect cell's atoms moved by up to 0.01 Å, which gained 0.01 eV, and the defect's structures were given the same moves beforehand. The valence-band top and the gap of 1.89 eV are DD-RSH-CAM's by our DFT code for the crystal's own cell, whose atoms were relaxed likewise, but on a k-mesh and with its symmetry kept. That widened the gap by 0.01 eV. DD-RSH-CAM's share of exact exchange falls from 100% at short range to 9% at long range, which is the inverse of the crystal's electronic permittivity, and is half way between at 0.4 Å.", "At each structure's end our DFT code searched for a lower electronic state, with the net spin free. The atoms were held in that search, so it can miss a state that is lower only once they have moved. For the states that count it found none more than 0.03 eV lower.", "With r²SCAN, VASP also relaxed the states that are stable or nearly so in a larger supercell, of 96 atoms whose images lie 13.9 Å apart, and corrected them likewise. That changed their energies by −0.07 eV at 0, −0.08 eV at −1 and +0.05 eV at −2. In that cell they and the perfect crystal were last relaxed with four k-points in place of one, which by itself changed their energies by up to 0.05 eV, except that a state with a trapped or a widely spread carrier kept one, and takes that change from a state without it. One more state was run in that cell, but at a charge of +1, a carrier that was held in the first cell didn't stay localised there by our test, which can be too strict, so its energy is less sure. DD-RSH-CAM wasn't run in that cell, and its energies at those charges are given the same changes. A still larger cell might move a level by up to as much again, either way. Any other charge takes the change of the nearest one that was repeated without a trapped carrier. Where its own hole is spread and not trapped, that state takes the change of the one without it.", "As the Fermi level rises through the gap, the defect's charge goes from 0 to −1, then −2. (0/−1) lies 0.36 eV above the valence-band top and 1.54 eV below the conduction-band bottom. (−1/−2) lies 0.80 eV above the valence-band top and 1.09 eV below the conduction-band bottom. No positive state was found to be stable in the gap (though the crossing (+1/0) lies only 0.10 eV inside the valence band).", "Counting from the valence-band top, the study from r²SCAN's energies, in HSE06's gap of 1.7 eV, has (0/−1) unsettled at 0.23 eV; (−1/−2) at 0.83 eV. That puts (−1/−2) 0.84 eV below HSE06's conduction-band bottom. That study's energy at a charge of −1 isn't plain r²SCAN's, whose self-interaction tends to spread a carrier. The trapped hole's energy is taken from its orbital, as calculated in the same structure without that carrier.", "At a charge of −2, it has 4 As at 2.60 Å, where Al had 4 As at 2.45 Å. At a charge of −1, with one unpaired electron and 54% of the atoms' spin on one As, it has 4 As at 2.66 Å, where Al had 4 As at 2.45 Å, and lies 0.4 Å off the site. At a charge of 0, with two unpaired electrons and 55% of the atoms' spin on two As, it has 4 As at 2.71 Å, where Al had 4 As at 2.45 Å, and lies 0.5 Å off the site.", "The defect's own relaxation in DD-RSH-CAM gained 0.01 eV at +4, 0.02 eV at +2, 0.01 eV at +1, 0.01 eV at 0, 0.01 eV at −1 and 0.00 eV at −2. With self-interaction taken out, the study in r²SCAN traps a hole 0.83 eV from the valence-band top, at a charge of −1. Methods can differ by half an eV or more on such a carrier, even on one structure.", "At a charge of −1 the defect can capture an electron from the conduction-band bottom, which frees 1.09 eV. The atoms then move, by 5.5 amu^½ Å in mass-weighted distance, and give 0.24 eV to phonons, so the emission peaks at 0.86 eV. By the forces that set off that motion, the phonons' mean energy is 19 meV, and so the Huang–Rhys factor is 13. That makes the band 0.16 eV wide at half its height in the cold, and 0.27 eV at 300 K. The two states' parabolas cross 0.78 eV up, which is the classical barrier to capture without light. Any error in DD-RSH-CAM's gap passes into these energies. Stiff modes rule the phonons' mean energy, so the Huang–Rhys factor is a lower bound. This hybrid's light, as it's calculated here, wasn't checked against measurement. This capture's relaxation rests on one k-point in the first supercell, and has no usable check on more. ", "The search can miss holes that are trapped on separate anions, and the hybrid was given a further start for them only where its notes say so, on one choice of atoms. So a state with several holes may lie lower than any here, by some tenths of an eV or more, which would move or add levels on the valence band's side."]}, "run_times": ["HSE06 single point, with a search for lower states, in our DFT code, 2 runs (48 atoms): 79 to 113 s each on 8 vCPUs (AMD EPYC, Intel Xeon).", "HSE06 relaxation, with a search for lower states, in our DFT code, 9 runs (48 atoms): 70 to 1,216 s each on 8 vCPUs (AMD EPYC, Intel Xeon).", "HSE06 band edges of the host in our DFT code (8 atoms): 5 s on 16 vCPUs (AMD EPYC).", "HSE06 relaxation of the host's own cell in our DFT code (8 atoms): 14 s on 8 vCPUs (AMD EPYC).", "HSE06 band edges of the host in our DFT code (8 atoms): 12 s on 8 vCPUs (AMD EPYC).", "DD-RSH-CAM single point, with a search for lower states, in our DFT code, 2 runs (48 atoms): 80 to 141 s each on 8 vCPUs (AMD EPYC).", "DD-RSH-CAM relaxation, with a search for lower states, in our DFT code, 9 runs (48 atoms): 105 to 2,048 s each on 8 vCPUs (AMD EPYC, Intel Xeon).", "DD-RSH-CAM band edges of the host in our DFT code (8 atoms): 8 s on 16 vCPUs (AMD EPYC).", "DD-RSH-CAM relaxation of the host's own cell in our DFT code (8 atoms): 29 s on 8 vCPUs (Intel Xeon).", "DD-RSH-CAM band edges of the host in our DFT code (8 atoms): 76 s on 8 vCPUs (Intel Xeon).", "HSE06 single point of a reference in our DFT code, 2 runs (1 atoms): 11 to 14 s each on 8 vCPUs (AMD EPYC).", "r²SCAN single point, with a search for lower states, in our DFT code, 4 runs (48 atoms): 27 to 57 s each on 8 vCPUs (AMD EPYC).", "r²SCAN single point of a reference in our DFT code, 2 runs (1 atoms): 2 to 5 s each on 8 vCPUs (AMD EPYC, Intel Xeon)."]}